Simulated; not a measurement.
{"formula": "Mn2CoIn", "space_group": "Imm2", "property": "surface energy and work function", "of": {"face": "(0 1 1)", "terminations": ["Mn, with Mn at 0.98 Å and Co at 1.87 Å beneath it as cut", "In, with Co at 0.97 Å beneath it as cut"]}, "method": {"name": "r²SCAN on a slab", "program": "dft", "known_error": "In our r²SCAN tests on four faces of Fe and Ni, work functions were 0.25 to 1.0 eV too low, and Fe's mean surface energy matched measurement; other magnets' are untested."}, "notes": ["The slab was started in the crystal's magnetic order, and no other was tried at the face.", "The surface stress is rough: in our test on one face of a metal, it went from 0.8 to 1.9 N/m with the mesh and the thickness.", "The moments are sizes, for each element's outermost atoms, however deep those lie. Each is within a sphere whose radius is about 0.4 of its atom's shortest bond, so a change in that bond at the face changes the value by that alone.", "The cut breaks 32.0 Mn–In (2.73 to 2.95 Å), 19.2 Mn–Co (2.73 to 3.15 Å), 6.4 Co–In (3.02 Å) and 6.4 Mn–Mn (3.02 Å) bonds per nm², for the two new faces together.", "The slab's two sides differ, so its energy and stress are their means, and any pair of numbers is in the order of the terminations.", "The slab is bare and stoichiometric. A learned potential (PET-OMat) chose its cut and starting positions, from which r²SCAN relaxed it, with its middle held. A reconstruction may have been missed, and no other thickness was tried.", "The remaining notes are on the crystal's structure and ground state.", "r²SCAN puts the magnetic metals Cr, Fe and Co too low in energy beside many of their compounds, so one that has been made can seem unstable, most of all where that element is among its competing phases.", "r²SCAN can give a metal moments that are too large, or that the real one lacks, and can choose the wrong order.", "r²SCAN's large moments on Mn made several metals' volumes over 5% too large in our tests."], "caution": "The crystal's structure or ground state is in some doubt; see the notes after the results.", "structure": {"cell": {"a": 3.29, "b": 4.349, "c": 8.462}, "sites": [["Mn", "2a", 0, 0, 0], ["Mn", "2b", 0, 0.5, 0.2471], ["Co", "2a", 0, 0, 0.5163], ["In", "2b", 0, 0.5, 0.7646]], "relaxed_in": "r²SCAN", "starting_structure": "a calculated one from the Materials Project", "slab": {"atoms": 24, "thickness_A": 11.6, "surface_cell": {"a": 3.29, "b": 9.51, "gamma": 90.0}}}, "values": {"mean_surface_energy_J_per_m2": 1.43, "work_function_eV": [3.8, 4.24], "mean_tensile_surface_stress_averaged_over_directions_N_per_m": 2.0, "outer_atoms_move_out_from_slab_middle_A": [{"Mn": -0.17}, {"In": 0.08}], "moment_within_spheres_of_topmost_atoms_μB": [{"Mn": 4.1, "Co": 1.74}, {"Mn": 3.68, "Co": 1.81}], "their_moment_within_spheres_in_the_crystal_μB": [{"Mn": 3.81, "Co": 1.78}, {"Mn": 3.64, "Co": 1.78}]}, "ground_state": {"method": "r²SCAN", "program": "dft", "energy_above_hull_meV_per_atom": 124, "magnetic_order": "antiferromagnetic", "kind_of_order_is_decided_in_this_method": false}, "notes_on_the_results": {"notes": ["Another cut of this face gives 1.48 J/m², as the mean of its two sides.", "The remaining notes are on the crystal's structure and ground state.", "The crystal's relaxation began in space group F-43m with 4 atoms in the primitive cell, and didn't keep that symmetry.", "The magnetic order is undecided, since the order that was lowest in rougher runs has no final run on this structure.", "The pattern of the opposed spins is in doubt, since the order that was lowest in rougher runs seems to lack a change of structure by which the ground state gained.", "Against the structure on which the magnetic orders were first compared, the lowest one's relaxation strains the crystal by up to 35.1% and shifts atoms by up to 0.07 Å."]}, "run_times": {"this_property": ["The learned potential PET-OMat, first guess at the structure, which DFT may not use (8 atoms): 10 s on 4 vCPUs (Intel Xeon).", "The learned potential PET-OMat, screening and relaxations of candidate slabs, 3 runs (at most 96 atoms): from 44 s (1 face) to 1.8 min (13 faces) on 16 vCPUs, summing to 3.4 min.", "r²SCAN relaxation in a fixed cell (24 atoms, 55 k-points, spin-polarised, cell with vacuum, 6 steps): 7.2 min on 16 vCPUs (Intel Xeon).", "r²SCAN single point (24 atoms, 119 k-points, spin-polarised, cell with vacuum): 3.0 min on 16 vCPUs (Intel Xeon).", "r²SCAN single point, 2 runs (8 atoms, spin-polarised): 60 s (1,785 k-points) and 75 s (1,768 k-points) on 4 vCPUs (Intel Xeon 6975P-C).", "r²SCAN relaxation in a fixed cell, 3 runs (spin-polarised, cell with vacuum): from 37 s (16 atoms, 99 k-points, 4 steps) to 1.7 min (24 atoms, 44 k-points, 5 steps) on 16 vCPUs (AMD EPYC), summing to 4.0 min.", "r²SCAN single point, 4 runs (spin-polarised): from 46 s (8 atoms, 1,734 k-points) to 2.1 min (24 atoms, 102 k-points, cell with vacuum) on 16 vCPUs (AMD EPYC), summing to 4.9 min.", "Together these used 6.2 vCPU-hours.", "These runs were for 4 cuts of its faces together."]}}